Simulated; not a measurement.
{"formula": "CaCuIn3", "space_group": "Pnma", "property": "relaxed structure and formation energy", "method": {"name": "r²SCAN", "program": "dft", "known_error": "On alloys and other crystals with few anions or none in our tests, it missed measured formation enthalpies by 0.05 eV per atom and volumes by 1.5% on average. Its competing phases and elements may have used any of our builds. Put on one zero, their energies agreed within 0.13 meV per atom in nine of ten, but about one magnetic run in fifty ended in another state."}, "notes": ["A learned potential took the relaxation's first steps, and DFT finished it. No distortion of lower symmetry was looked for, except any that an order of spins or orbitals brings, so the crystal may be unstable against one.", "The hull is built from a list of measured and predicted phases of these elements, in the same method. Most of those were relaxed by a learned potential and then loosely by DFT, which in a few left the potential's cell as it was.", "In our tests the cohesive energies of 22 transition metals missed by 0.4 eV per atom on average, and a compound carries its elements' errors in proportion.", "The states at the Fermi level are averaged over about 0.1 eV.", "A label such as In1 counts that element's sites, in the structure's order.", "The formation energy is relative to fcc Ca, fcc Cu and tetragonal In.", "Our list of phases has no other structure of this formula, so none was compared."], "values": {"formation_energy_eV_per_atom": -0.337, "energy_above_hull_meV_per_atom": 43, "cohesive_energy_eV_per_atom": 2.97, "band_gap_eV": 0.0, "states_at_fermi_level_per_eV_per_atom": 0.31, "unenhanced_sommerfeld_coefficient_mJ_per_K2_per_mol_of_atoms": 0.72, "density_g_per_cm3": 6.47, "volume_Å3_per_atom": 22.98, "magnetic_order": "none", "dimensions_of_bonding": 3, "is_polar": false, "nearest_neighbours_Å": {"Cu–In": 2.63, "Ca–Cu": 3.26}, "neighbours": {"Ca": "2 Cu at 3.26 Å, 11 In at 3.30 to 3.93 Å and 2 Ca at 4.01 Å", "Cu": "7 In at 2.63 to 2.83 Å and 2 Ca at 3.26 Å", "In1": "3 Cu (1 at 2.67 and 2 at 2.76 Å), 6 In at 2.98 to 3.31 Å and 3 Ca (2 at 3.30 and 1 at 3.49 Å) [distorted cuboctahedron]", "In2": "2 Cu at 2.83 Å, 6 In at 2.98 to 3.31 Å and 4 Ca (2 at 3.35, 1 at 3.71 and 1 at 3.80 Å) [distorted cuboctahedron]", "In3": "2 Cu at 2.63 and 2.68 Å (154° apart), 6 In (2 at 3.11 and 4 at 3.31 Å) and 4 Ca (2 at 3.32, 1 at 3.58 and 1 at 3.93 Å)"}, "lowest_mixture_of_other_formulas": [{"formula": "CaIn2", "space_group": "P6_3/mmc", "share_of_atoms": 0.6, "formation_energy_eV_per_atom": -0.594, "structure_is_from": "the Materials Project"}, {"formula": "CuIn", "space_group": "P6/mmm", "share_of_atoms": 0.4, "formation_energy_eV_per_atom": -0.061, "structure_is_from": "Alexandria"}], "energy_above_that_mixture_meV_per_atom": 43}, "structure": {"cell": {"a": 8.931, "b": 4.398, "c": 11.705}, "sites": [["Ca", "4c", 0.1877, 0.25, 0.0019], ["Cu", "4c", 0.1112, 0.25, 0.6386], ["In", "4c", 0.0629, 0.25, 0.4132], ["In", "4c", 0.3617, 0.25, 0.2896], ["In", "4c", 0.3927, 0.25, 0.7049]], "relaxed_in": "r²SCAN", "before_relaxation": {"source": "a calculated one from the Alexandria database", "space_group": "Pnma", "cell": {"a": 9.15, "b": 4.401, "c": 11.833}, "sites": [["Ca", "4c", 0.1875, 0.25, 0.0021], ["Cu", "4c", 0.1136, 0.25, 0.639], ["In", "4c", 0.0623, 0.25, 0.4136], ["In", "4c", 0.3597, 0.25, 0.2905], ["In", "4c", 0.3934, 0.25, 0.7054]]}}, "notes_on_the_results": {"notes": ["The relaxed crystal is itself among the listed phases, one from Alexandria.", "No moments survive from a start with parallel spins."]}, "run_times": {"relaxation_and_ground_state": ["The learned potential PET-MAD, first guess at the structure, which DFT may not use (20 atoms): 11 s on 4 vCPUs (Intel Xeon).", "r²SCAN single point (20 atoms, 24 k-points, spin-polarised): 11 s on 16 vCPUs (AMD EPYC).", "r²SCAN single point, 3 runs (20 atoms): from 17 s (72 k-points, light settings) to 2.0 min (192 k-points) on 4 vCPUs, summing to 3.0 min.", "r²SCAN relaxation (20 atoms, 108 k-points, 5 steps): 16 s on 16 vCPUs (AMD EPYC).", "r²SCAN single point with band energies (20 atoms, 120 k-points, bands at 117 k-points): 3.3 min on 4 vCPUs (Intel Xeon Platinum 8375C).", "Together these used 33 vCPU-minutes."]}}